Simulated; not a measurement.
{"defect": "a vacancy of O", "passivant": "Cl", "place": "3.2 Å into the amorphous InGaZnO₄ from interface 1, amorphous InGaZnO₄ under amorphous SiO₂", "stack": "amorphous SiO₂ on amorphous InGaZnO₄ (model 2)", "series": ["the passivants of one O vacancy (at O131, a vacancy of O) in a stack of amorphous SiO₂ on amorphous InGaZnO₄ (model 2), by the passivant", "Cl at the O vacancy of amorphous InGaZnO₄ in a stack of amorphous SiO₂ on amorphous InGaZnO₄ (model 2), by its depth at interface 1, amorphous InGaZnO₄ under amorphous SiO₂"], "model": "The clean cell has 245 atoms and is 11.0 × 11.0 Å in the plane. It repeats 14 Å of amorphous InGaZnO₄ and 13 Å of amorphous SiO₂, with no vacuum. The periodic stack has 14 Å of amorphous InGaZnO₄ and 13 Å of amorphous SiO₂, with two abrupt interfaces and no hydrogen. Both glasses were melted and quenched together, with walls to keep their cations from mixing, on the learned potential NEP89, and then annealed on the learned potential PET-MAD, while a restraint kept the layers from polarising along the normal. This one was chosen from 8 that r²SCAN relaxed, by their energies, gaps, built-in fields and odd coordinations. r²SCAN aged it by keeping whichever of 280 local disturbances lowered it, and relaxed its atoms and its period at a fixed area. It is one model of many possible local structures.", "method": "Plane-wave PAW DFT in our DFT code, with waves that fade out about a cutoff of 510 eV and end at 561, the one k-point (¼, ¼, ¼) and 0.01 eV of Gaussian smearing. The meta-GGA r²SCAN and the screened hybrid HSE06 each relaxed all the atoms, at a fixed lattice. The learned potential PET-MAD, which knows no charge, relaxed 70 starts of the bare defect and 52 with the passivant, and proposed their forms. Rough neutral single points, and then the relaxed states' orbitals, suggested which charges could be stable with the Fermi level between about -0.3 and 2.9 eV on HSE06's scale below. No charge past ±4 was tried, nor past ±2 in a cell that differs from the clean one only by an O atom or an added H. r²SCAN relaxed the likeliest forms, and any that were built by rule, with the charge +2, +1 or 0 when bare and +1 or 0 with the passivant. In each charge that the bare defect or the passivated one held, it also relaxed any new form among the lowest two that another learned potential found from those forms and 32 or more distortions. For the bare and the passivated defect that search had two rounds, whose starts and forms are counted together, repeats included. The second had more and other distortions, and handed up to twice as many forms to r²SCAN. In the end, in the model of the images, one Gaussian and its dipole were replaced, unless that gave a lower energy, by three Gaussian charges of either sign, at the defect's centre and 4 Å above and below it, which add up to its own and are fitted to the far atoms' potential. The forms were then ranked again. HSE06 relaxed the lowest of them, and further starts. Each charge's lowest state was then solved again with a free spin and a search for lower electronic states. A charge counts only if it stays at the defect, and its periodic images are removed by this study's own solution of Komsa and Pasquarello's model for layered dielectrics. The single points are only of the charges that HSE06 holds. So small a cell can't show a shallow level. A layer's band edges are calculated apart, in the same functional on a k-mesh, and lined up by the potential at its inner atoms. They are the bulk material's, and lack a thin layer's confinement, though a monolayer's are those of the lone sheet. A crystal's have r²SCAN's shift from spin–orbit coupling, which nothing else has, and a glass's lie in the tails of its bands. No energy has vibrations or temperature.", "known_errors": "Against 10 measured activation energies of H₂'s reaction with dangling bonds and of the H's loss, with zero-point terms, HSE06 was 0.35 eV off on average (16% of their size). That missed our marks, but beat predicting no change between like cases. The others' mean misses were: HISS 0.36 eV (17%), r²SCAN 0.39 eV (18%). At the Si and Ge of a channel, its barriers counted from H₂ in the gas were on average 0.33 eV too low (21%), and its energies to free an H atom 0.48 eV too high (18%). Some of the measured barriers count from H₂ dissolved in the oxide, which could move that first error by 0.1 eV (6%) either way. Those are all in Si, SiGe, SiC or SiO₂, and no other material's, passivant's or step's energy was checked. r²SCAN's anharmonic X–H stretches were on average 2.6% from 12 measured ones, some of them on free surfaces. That failed our check, as it did no better between like cases than predicting no change. Against 10 measured levels of dangling bonds at Si and SiC under SiO₂, HSE06 was 0.58 eV off on average (28% of the gap). That failed our check, as it did no better between like cases than predicting no change. On Si its +1/0 levels were on average 0.31 eV too low (28%), and its 0/−1 levels 0.13 eV too high (12%). On SiC those of a C adatom over a second-layer C, which may not be the measured centre, were 2.01 eV too high (62%). Against 46 measured levels of main-group defects in bulk crystals, placed in the middle of such stacks' channels, HSE06 gave a value for 43, and was 0.13 eV off on average (7% of the gap). That missed our marks, but beat predicting no change between like cases. Against 24 measured levels of transition metals placed likewise, HSE06 was 0.18 eV off on average (13% of the gap). That passed our check. Against 9 measured levels in insulators, which are less surely assigned, HSE06 gave a value for 7, and was 0.54 eV off on average (8% of the insulator's calculated gap), mostly too low. That missed our marks, but beat predicting no change between like cases. Against 36 measured valence offsets at insulators, HSE06 was 0.73 eV off on average (36% of their size), mostly too low. That missed our marks, but beat predicting no change between like cases. HSE06's isotropic hyperfine couplings were a median of 22% from 9 measured ones. That missed our marks, but beat predicting no change between like cases. This stack's HSE06 barrier for holes from amorphous InGaZnO₄ into amorphous SiO₂, as a mean over its interfaces, is 0.48 eV (30%) under one laboratory's measurement. A 4×4 k-mesh moved r²SCAN's formation energies of seven defects by up to 0.03 eV (about 1%) in a stack on Si that is 12 Å wide, and a Si vacancy's by 0.18 eV (about 5%) in one of 11 Å. The search for forms had one round unless the method says two, and it can miss a lower one, above all in a glass. After one round, a harder search put some charge over 0.1 eV lower in r²SCAN in 18 of 70 random defects, by 0.55 eV on average (19% of those formation energies) and up to 1.3. After two, a third round did so in 8 of 50 others, by 0.47 eV on average (23% of those formation energies) and up to 1.0. A state with fewer than two unpaired electrons had our DFT code's light search for lower electronic states, and its standard one lowered none of 180 such states. In 139 defects, VASP's r²SCAN levels on the same structures differed by 0.02 eV on average (0.8% of the first layer's HSE06 gap). In 73 cases drawn at random, a wider search from another seed found a passivated form over 0.1 eV lower in r²SCAN for 21, by up to 3.44 eV (74% of its binding energy). In 69 cases, VASP's r²SCAN binding energy on the same structures differed by 0.03 eV on average (0.5%).", "notes": ["Bare: In r²SCAN charge +2 lies 1.48 eV lower, by its relaxation alone, once the defect has moved to a site nearby, which isn't counted here.", "Bare: In charge +2 and 0 the atoms ended in different forms in HSE06 and r²SCAN, so part of their difference is one of structure.", "Bare: No vacancy was annealed. An ionic glass can close up around an ionised one, so charge +2 may reach lower forms, which would raise its levels. In two bulk cells of amorphous IGZO, anneals gained 0.5 to 0.9 eV, though much of that may have been the glass's own ageing.", "Bare: A level within about 1 eV of an edge of amorphous InGaZnO₄ may be that of a carrier which the glass traps by itself, beside the defect.", "With the passivant: Other charges were tried only in r²SCAN, which gave none that HSE06 took up. This cell can't show a shallow level.", "Bare: In HSE06's charge +2, +1 and 0 the atoms that have moved or rebonded reach nearly or right across the cell, so that form may need its own periodic images. "], "conventions": "Edges, levels and orbitals count from each functional's own valence edge of amorphous InGaZnO₄, where that layer comes nearest to the bare defect. A built-in field makes that edge vary with depth, which moves any energy that changes the charge. A binding energy is what it takes to remove the passivant, and a reaction energy is negative where passivation gives energy off. An energy at an edge or at mid-gap has the Fermi level there in amorphous InGaZnO₄, and each defect in its lowest held charge. Atoms keep their numbers in the clean stack, added ones follow those, and z runs across the layers. Each near atom is at its periodic image nearest the defect, so a bond may cross the cell's edge. An IAO charge is an atom's charge in our DFT code's intrinsic atomic orbitals.", "band_edges_eV": {"HSE06": {"amorphous InGaZnO₄": {"valence": 0.0, "conduction": 2.62}, "amorphous SiO₂": {"valence": -1.46, "conduction": 6.01}}, "HISS": {"amorphous InGaZnO₄": {"valence": 0.0, "conduction": 3.55}, "amorphous SiO₂": {"valence": -1.62, "conduction": 6.92}}, "TASK": {"amorphous InGaZnO₄": {"valence": 0.0, "conduction": 2.47}, "amorphous SiO₂": {"valence": -1.69, "conduction": 6.8}}, "r²SCAN": {"amorphous InGaZnO₄": {"valence": 0.0, "conduction": 1.51}, "amorphous SiO₂": {"valence": -1.45, "conduction": 4.92}}}, "binding_energy_eV": {"against a free Cl atom": {"with both in charge +1": {"HSE06": 3.82, "HISS": 3.83, "r²SCAN": 4.13}, "at the valence edge": {"HSE06": 1.54, "HISS": 1.18, "r²SCAN": 2.59}, "at mid-gap": {"HSE06": 2.85, "HISS": 2.96, "r²SCAN": 3.35}, "at the conduction edge": {"HSE06": 3.14, "HISS": 2.87, "r²SCAN": 3.69}}}, "reaction_energy_at_mid-gap_eV": {"exchanging atoms with Cl₂ molecules": {"HSE06": -1.55, "HISS": -1.75, "r²SCAN": -2.05}, "from HCl, giving off 1/2 H₂": {"HSE06": -0.57, "HISS": -0.73, "r²SCAN": -1.09}}, "effect on the gap of amorphous InGaZnO₄": {"bare, it has a deep level in the gap; with the passivant, it has the charge +1 across the gap, as a fixed charge or an ionised donor": ["HSE06", "HISS", "r²SCAN"]}, "lowest_held_charges_as_the_Fermi_level_rises_through_that_gap": {"bare": {"HSE06": ["+2", "0"], "HISS": ["+2", "0"], "TASK": ["+2", "0"], "r²SCAN": ["+2", "0"]}, "passivated": {"HSE06": ["+1"], "HISS": ["+1"], "r²SCAN": ["+1"]}}, "charge_transition_levels_eV": {"bare": {"+2/+1, which are never the lowest together in HSE06": {"HSE06": 2.28, "HISS": 2.64, "TASK": 1.65, "r²SCAN": 1.53}, "+2/0": {"HSE06": 2.11, "HISS": 2.62, "TASK": 1.41, "r²SCAN": 1.3}, "+1/0, which are never the lowest together in HSE06": {"HSE06": 1.94, "HISS": 2.6, "TASK": 1.18, "r²SCAN": 1.07}}, "passivated": "No deep level was found."}, "agreement_of_the_functionals": {"spread_of_the_binding_energy_at_mid-gap": "0.50 eV, or 18% of HSE06's binding energy", "all_give_the_reaction_with_the_elements_one_sign": true, "all_give_one_effect_on_the_gap": true}, "bare_at_mid-gap_in_HSE06": [{"charge": "+2", "net_spin_moment_mu_B": 0, "atoms": [{"atom": "Ga20", "bonds_angstrom": {"O221": 1.774, "O111": 1.806, "O75": 1.856, "O212": 1.924}, "bond_angles_degrees": [95.3, 96.9, 104.0, 112.0, 113.4, 129.6], "iao_charge": 1.04, "iao_charge_in_the_clean_stack": 1.05}, {"atom": "Ga6", "bonds_angstrom": {"O126": 1.769, "O120": 1.828, "O113": 1.874, "O106": 2.031}, "bond_angles_degrees": [87.1, 96.0, 105.2, 106.9, 120.4, 142.6], "iao_charge": 1.09, "iao_charge_in_the_clean_stack": 1.08}, {"atom": "Zn56", "bonds_angstrom": {"O76": 1.874, "O233": 1.942, "O86": 1.993}, "bond_angles_degrees": [107.2, 125.6, 126.9], "iao_charge": 1.51, "iao_charge_in_the_clean_stack": 1.52}, {"atom": "Ga8", "bonds_angstrom": {"O70": 1.839, "O69": 1.851, "O85": 1.868, "O188": 1.891}, "bond_angles_degrees": [90.3, 93.3, 102.3, 109.9, 126.3, 136.8], "iao_charge": 1.03, "iao_charge_in_the_clean_stack": 1.0}, {"atom": "O238", "bonds_angstrom": {"Zn60": 1.91, "Zn57": 1.944, "In27": 2.026}, "bond_angles_degrees": [96.3, 117.1, 134.4], "iao_charge": -1.14, "iao_charge_in_the_clean_stack": -1.06}, {"atom": "Ga11", "bonds_angstrom": {"O77": 1.789, "O191": 1.873, "O119": 1.885, "O110": 1.93}, "bond_angles_degrees": [95.0, 96.8, 102.7, 113.3, 122.6, 122.9], "iao_charge": 1.09, "iao_charge_in_the_clean_stack": 1.08}, {"atom": "O212", "bonds_angstrom": {"Ga20": 1.924, "Zn52": 1.925, "In23": 2.144}, "bond_angles_degrees": [88.6, 91.5, 121.8], "iao_charge": -0.95, "iao_charge_in_the_clean_stack": -0.96}, {"atom": "Ga15", "bonds_angstrom": {"O230": 1.778, "O89": 1.823, "O202": 1.877, "O119": 1.928}, "bond_angles_degrees": [91.5, 103.0, 107.3, 109.2, 113.6, 128.8], "iao_charge": 1.1, "iao_charge_in_the_clean_stack": 1.09}], "distances_across_the_defect_angstrom": {"Ga20–Zn56": 3.96, "Ga6–Zn56": 4.29, "Ga20–Ga6": 4.47}, "new_bonds_angstrom": {"Ga6–O106": 2.03, "Ga20–O212": 1.92, "In29–O75": 2.25, "In32–O222": 2.22, "In32–O224": 2.43, "In36–O192": 2.26, "Zn53–O92": 2.23, "Zn53–O139": 2.26, "Zn59–O111": 2.19}, "broken_bonds_angstrom": {"Ga8–O238": 2.99, "Ga11–O212": 3.19, "Ga15–O191": 2.59, "In29–O224": 3.28, "In32–O234": 2.69, "In34–O192": 3.59, "In36–O87": 2.99, "Zn45–O63": 2.61, "Zn53–O73": 3.24}, "largest_move_of_a_host_atom_angstrom": {"within 5 Å": 1.1, "beyond": 0.97}, "included_correction_for_periodic_images_eV": 0.35}], "passivated_in_HSE06": [{"charge": "+1", "net_spin_moment_mu_B": 0, "atoms": [{"atom": "Cl246", "bonds_angstrom": {"Ga20": 2.254, "Zn56": 2.493}, "bond_angles_degrees": [102.4], "iao_charge": -0.29}, {"atom": "In24", "bonds_angstrom": {"O76": 2.034, "O181": 2.083, "O79": 2.172, "O99": 2.24, "O122": 2.249}, "iao_charge": 1.24, "iao_charge_in_the_clean_stack": 1.24}, {"atom": "O77", "bonds_angstrom": {"Ga12": 1.837, "Ga11": 1.858, "Zn59": 2.043}, "bond_angles_degrees": [101.6, 101.6, 136.4], "iao_charge": -0.91, "iao_charge_in_the_clean_stack": -0.82}, {"atom": "Zn59", "bonds_angstrom": {"O71": 1.945, "O119": 1.987, "O77": 2.043, "O109": 2.103}, "bond_angles_degrees": [79.6, 82.0, 90.5, 93.7, 121.7, 158.1], "iao_charge": 1.53, "iao_charge_in_the_clean_stack": 1.53}, {"atom": "O86", "bonds_angstrom": {"Ga5": 1.864, "Zn56": 1.952, "Ga12": 1.979}, "bond_angles_degrees": [99.1, 128.6, 131.3], "iao_charge": -0.97, "iao_charge_in_the_clean_stack": -0.96}], "new_bonds_angstrom": {"Ga6–O106": 2.08, "Ga20–Cl246": 2.25, "In29–O98": 2.38, "Zn56–Cl246": 2.49, "Zn59–O77": 2.04}, "broken_bonds_angstrom": {"In24–O77": 3.36, "Zn59–O86": 3.0}, "largest_move_of_a_host_atom_angstrom": {"within 5 Å": 1.05, "beyond": 0.81}, "included_correction_for_periodic_images_eV": 0.06, "near_atoms_angstrom": {"Cl246": [0.0, 0.0, 0.0], "Ga20": [-0.4, -2.2, -0.32], "Zn56": [-1.98, 0.72, 1.33], "Zn59": [-1.13, 0.77, -2.35], "Ga6": [2.68, -0.08, 1.11], "O77": [-1.64, 2.27, -1.06], "O126": [2.67, -1.52, 0.08], "O113": [2.11, 1.64, 1.54], "O86": [-3.12, 0.22, -0.18], "O111": [0.58, -2.62, -1.75], "O221": [-0.17, -2.97, 1.3], "Zn48": [2.24, -1.51, -1.91], "O76": [-1.37, 2.43, 1.87], "O120": [1.91, -0.63, 2.71], "O233": [-1.68, -0.53, 2.92], "O89": [1.77, 0.1, -2.91], "O75": [-2.14, -2.62, -0.62], "O71": [-1.26, -0.93, -3.29], "O119": [0.13, 2.19, -2.93], "Ga5": [-3.53, -1.44, -0.92], "Ga11": [-0.51, 3.63, -1.61], "Ga12": [-3.46, 2.02, -0.92], "O109": [-2.51, 1.36, -3.82], "In24": [-2.53, 4.08, 1.62], "O122": [-4.15, 3.07, 0.44], "O99": [-0.79, 5.03, 2.66], "O79": [-3.99, 3.53, 3.12], "O181": [-3.6, -5.29, 0.87]}}], "higher_forms_with_the_passivant": {"charge +1": {"HSE06": [{"eV_higher": 0.08, "net_spin_moment_mu_B": 0, "new_bonds_angstrom": {"Ga6–O106": 2.06, "Ga20–Cl246": 2.29, "Zn56–Cl246": 2.56, "Zn59–O89": 2.16, "Zn59–Cl246": 2.5}, "broken_bonds_angstrom": {"Zn59–O86": 3.32}}], "r²SCAN": [{"eV_higher": 0.06, "net_spin_moment_mu_B": 0, "new_bonds_angstrom": {"Ga6–O106": 2.06, "Ga20–Cl246": 2.3, "Zn56–Cl246": 2.47, "Zn59–Cl246": 2.6}}, {"eV_higher": 0.59, "net_spin_moment_mu_B": 0, "new_bonds_angstrom": {"Ga6–O106": 2.1, "Ga20–O212": 2.05, "In29–O98": 2.5, "Zn56–Cl246": 2.36, "Zn59–Cl246": 2.51}, "broken_bonds_angstrom": {"Ga11–O212": 2.71}}]}}, "charges_tried_and_not_held_with_the_passivant": {"r²SCAN": {"0": "an electron lay in the stack's own empty states, wholly or in part"}}, "run_times": ["r²SCAN relaxation in our DFT code, 46 runs (244 to 245 atoms): 64 to 617 s each on 16 vCPUs (AMD EPYC, AMD EPYC 9755, AMD EPYC 9R45, Intel Xeon, Intel Xeon 6975P-C, Intel Xeon Platinum 8488C).", "search of the defect's forms with the learned potential PET-MAD, 4 runs (244 to 245 atoms): 182 to 547 s each on 16 vCPUs (AMD EPYC, Intel Xeon).", "r²SCAN single point with a search for lower states in our DFT code, 5 runs (244 to 245 atoms): 119 to 278 s each on 16 vCPUs (AMD EPYC).", "r²SCAN rough single points on the proposed forms in our DFT code, 13 runs (244 to 245 atoms): 41 to 189 s each on 16 vCPUs (AMD EPYC, AMD EPYC 9755, Intel Xeon, Intel Xeon 6975P-C).", "relaxations with a learned potential, and not DFT, 8 runs (244 to 245 atoms): 6 to 14 s each on one shared H100.", "HSE06 relaxation in our DFT code, 3 runs (245 atoms): 408 to 1,186 s each on 16 vCPUs (AMD EPYC, Intel Xeon).", "HSE06 single point with a search for lower states in our DFT code, 4 runs (244 to 245 atoms): 36 to 56 s each on one H200.", "HSE06 relaxation in our DFT code, 4 runs (244 atoms): 18 to 40 s each on one H200.", "HSE06 single point with a search for lower states in our DFT code (245 atoms): 864 s on 32 vCPUs (Intel Xeon).", "HISS single point with a search for lower states in our DFT code, 4 runs (244 to 245 atoms): 60 to 74 s each on one H200.", "TASK single point with a search for lower states in our DFT code, 4 runs (244 to 245 atoms): 170 to 656 s each on 16 vCPUs (AMD EPYC, Intel Xeon).", "HISS single point with a search for lower states in our DFT code (245 atoms): 1,211 s on 32 vCPUs (Intel Xeon)."]}